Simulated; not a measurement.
{"formula": "Mg3Al2N4", "space_group": "C2/c", "property": "effective masses", "method": {"name": "r²SCAN without spin–orbit coupling or phonons, as the bare bands' conductivity masses, averaged over each edge's carriers at 300 K", "program": "The DFT code and BoltzTraP2 26.3.1", "known_error": "In our tests against HSE06 with spin–orbit coupling, r²SCAN's mean masses were 8% off for the electrons of 12 semiconductors and 13% off for the holes of nine, which were mostly too light."}, "notes": ["A carrier's mass is the harmonic mean over directions.", "The distance to the next band is the least at one k-point, among the states within 0.1 eV of the edge.", "The remaining notes are on the crystal's structure and ground state.", "The gap in r²SCAN is typically 20 to 30% too narrow, by our tests."], "structure": {"cell": {"a": 9.879, "b": 7.23, "c": 5.436, "beta": 90.19}, "sites": [["Mg", "4e", 0, 0.0986, 0.25], ["Mg", "8f", 0.1121, 0.3748, 0.0308], ["Al", "8f", 0.19, 0.1241, 0.6067], ["N", "8f", 0.1195, 0.3364, 0.4348], ["N", "8f", 0.1419, 0.0909, 0.9338]], "relaxed_in": "r²SCAN", "starting_structure": "a calculated one from the Alexandria database"}, "values": {"electron_mass_mₑ": 0.3, "electron_masses_by_direction_mₑ": {"along b": 0.29, "at 14° from the normal to the ab plane": 0.3, "at 14° from a": 0.31}, "electron_density_of_states_mass_mₑ": 0.3, "effective_density_of_conduction_states_at_300_K_per_cm3": 4e+18, "conduction_bottom_at": "Γ", "distance_to_the_next_conduction_band_eV": 1.54, "hole_mass_mₑ": 1.6, "hole_masses_by_direction_mₑ": {"at 18° from the normal to the bc plane": 0.73, "along b": 3.8, "at 18° from c": 5.2}, "hole_density_of_states_mass_mₑ": 4.6, "effective_density_of_valence_states_at_300_K_per_cm3": 2.5e+20, "valence_top_at": "Γ", "distance_to_the_next_valence_band_eV": 0.17}, "ground_state": {"method": "r²SCAN", "program": "dft", "energy_above_hull_meV_per_atom": 97, "magnetic_order": "none"}, "run_times": {"this_property": ["r²SCAN single point with band energies, 5 runs (18 atoms, 50 k-points): from 7 s (bands at 89 k-points) to 12 s (bands at 258 k-points) on 16 vCPUs (AMD EPYC), summing to 51 s.", "r²SCAN single point with band energies (18 atoms, 50 k-points, bands at 1 k-point): 8 s on 4 vCPUs (AMD EPYC).", "BoltzTraP2, band interpolation and Boltzmann transport (18 atoms, 4 bands, 602 irreducible k-points): 6 s on 4 vCPUs (Intel Xeon).", "Together these used 15 vCPU-minutes."]}}